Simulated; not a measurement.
{"formula": "NaH6TeO6F", "space_group": "R3", "property": "Pockels effect", "method": {"name": "r²SCAN perturbation theory for χ⁽²⁾, the Raman tensors and the Born charges, and r²SCAN+rVV10 finite displacements for the vibrations at Γ, in a clamped cell at 0 K and at low optical frequency", "program": "The DFT code, with our own scripts for combining those by Veithen, Gonze and Ghosez's formula", "known_error": "The error of these figures isn't known, since our tests against measurement counted no such run."}, "notes": ["The groups that contain hydrogen are held in one orientation here. In a real crystal such groups often turn or are disordered, which can average their share of the effect away.", "The values leave out spin–orbit coupling.", "The remaining notes are on the crystal's structure and ground state.", "The gap in r²SCAN+rVV10 is typically 20 to 30% too narrow, by our tests."], "caution": "Some of these results are doubtful; see the notes after them.", "values": {"largest_r_pm_per_V": null, "largest_n3r_pm_per_V": null, "largest_n3r_over_the_permittivity_along_the_field_pm_per_V": null}, "structure": {"cell": {"a": 5.929, "c": 13.414}, "sites": [["Na", "3a", 0, 0, 0], ["H", "9b", 0.016, 0.5404, 0.8991], ["H", "9b", 0.1091, 0.4097, 0.463], ["Te", "3a", 0, 0, 0.3715], ["O", "9b", 0.0208, 0.7391, 0.2938], ["O", "9b", 0.0978, 0.3748, 0.1196], ["F", "3a", 0, 0, 0.8214]], "relaxed_in": "r²SCAN+rVV10", "starting_structure": "a calculated one from the Materials Project"}, "ground_state": {"method": "r²SCAN+rVV10", "program": "dft", "energy_above_hull_meV_per_atom": 0, "magnetic_order": "none"}, "notes_on_the_results": {"notes": ["This run failed a check, so its figures are only in these notes, as calculated, and aren't given as values. Most of the result comes from the ions, and a proton lies in a short hydrogen bond. Harmonic vibrations describe such a bond poorly, since they leave out the proton's zero-point motion and tunnelling.", "The electrons' response keeps r²SCAN's own gap, which is about 4.7 eV on its k-mesh, though a mesh can miss the band edges. The cell is clamped, as above its acoustic resonances, so the part that a piezoelectric strain adds is left out.", "r in pm/V, with its electrons' and its ions' parts in brackets, and x along a and z along c: r₃₃ = +3.99 (+0.87, +3.12), r₂₂ = −1.06 (−0.17, −0.89), r₁₁ = +0.83 (+0.10, +0.73), r₁₃ = +0.41 (−0.09, +0.50), r₄₁ = −0.18 (0.00, −0.18), r₅₁ = +0.01 (−0.09, +0.10), and symmetry gives the rest.", "The largest coefficient for any polarisation of the light and direction of the field is 3.99 pm/V, for light polarised along c and a field along c. The clamped permittivity along that field is 6.48.", "Of that coefficient, taken as positive, the electrons give +0.87 pm/V and the ions +3.12. The ions' largest parts come from the vibrations at 638 cm⁻¹ (+0.95 pm/V, with its kinetic energy 88% on O), 3239 cm⁻¹ (+0.84 pm/V, with 94% on H) and 303 cm⁻¹ (+0.79 pm/V, with 78% on O and 17% on Te).", "The electrons' refractive index n at low frequency is 1.587 for light polarised across c and 1.614 along it. A field E changes the refractive index n by −n³rE/2.", "The product n³r reaches 16.8 pm/V, for about the same light and field as r.", "The ratio of n³r to the clamped permittivity along the field reaches 2.59 pm/V, for about the same light and field as r.", "A proton lies in a short hydrogen bond, which harmonic vibrations describe poorly, so the ions' part is rough."]}, "run_times": {"this_property": ["r²SCAN DFPT Raman tensors and χ⁽²⁾ with their ground state (15 atoms, 3×3×3 k-mesh, 4×4×4 k-mesh for the density and further k-points of its own for the field's response): 30 s on 16 vCPUs (AMD EPYC).", "r²SCAN+rVV10 finite-difference Γ-point phonons with their ground state (15 atoms, 4×4×4 k-mesh): 75 s on 16 vCPUs (AMD EPYC).", "r²SCAN DFPT permittivity and Born charges with their ground state (15 atoms, 4×4×4 k-mesh, further k-points of its own for the field's response): 8 s on 16 vCPUs (AMD EPYC).", "Together these used 30 vCPU-minutes."]}}